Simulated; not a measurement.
{"formula": "Mg3Al14O24", "space_group": "Cm", "property": "point defect", "of": {"defect": "interstitial H"}, "method": {"name": "HSE06 supercell at one k-point, with the atoms held where r²SCAN left them after a search in PBEsol, and corrected for its size", "program": "VASP 6.6.1, with our DFT code for the band gap and the permittivities, and pydefect 0.10.1 for the correction", "known_error": "Hydrogen's levels were 0.09 eV from measured ones on average in eight semiconductors, though in wide gaps it came out deep where a shallow state is also seen."}, "notes": ["Charges from +1 to −1 were calculated, in a supercell of 82 atoms whose images lie 9.7 Å apart. There, at one mean-value k-point, away from Γ, VASP relaxed eleven defect structures with PBEsol, and then, with r²SCAN, the best at each charge that the defect held. A relaxation stops, often at its first step in the second functional, once it is predicted to gain under 4 meV more in the first or 8 meV in the second, and that gain is counted. One that runs out of steps may have up to 50 meV left. The size correction (after Kumagai and Oba) uses a static permittivity of 8.1 to 8.6 by axis.", "Only its likeliest places were calculated, so a lower one may have been missed. Only the nearest neighbours are listed, so longer bonds may be left out.", "The remaining notes are on the crystal's structure and ground state.", "The gap in r²SCAN is typically 20 to 30% too narrow, by our tests."], "caution": "Some of these results are doubtful; see the notes after them.", "structure": {"cell": {"a": 18.573, "b": 5.679, "c": 8.019, "beta": 114.62}, "sites": [["Mg", "2a", 0, 0, 0], ["Mg", "2a", 0.1724, 0, 0.4174], ["Mg", "2a", 0.5067, 0, 0.755], ["Al", "2a", 0.0913, 0, 0.7106], ["Al", "2a", 0.3333, 0, 0.3383], ["Al", "2a", 0.4166, 0, 0.0467], ["Al", "2a", 0.588, 0, 0.2076], ["Al", "2a", 0.668, 0, 0.672], ["Al", "2a", 0.752, 0, 0.3736], ["Al", "2a", 0.8396, 0, 0.0851], ["Al", "2a", 0.9195, 0, 0.5448], ["Al", "4b", 0.004, 0.2481, 0.3804], ["Al", "4b", 0.1732, 0.2453, 0.0374], ["Al", "4b", 0.3337, 0.242, 0.7231], ["O", "2a", 0.0773, 0, 0.462], ["O", "2a", 0.0963, 0, 0.953], ["O", "2a", 0.2467, 0, 0.1356], ["O", "2a", 0.2669, 0, 0.6333], ["O", "2a", 0.4134, 0, 0.8079], ["O", "2a", 0.4235, 0, 0.2989], ["O", "2a", 0.5816, 0, 0.4526], ["O", "2a", 0.5979, 0, 0.9872], ["O", "2a", 0.7517, 0, 0.1263], ["O", "2a", 0.7557, 0, 0.6238], ["O", "2a", 0.9064, 0, 0.7604], ["O", "2a", 0.9242, 0, 0.3048], ["O", "4b", 0.0005, 0.2216, 0.608], ["O", "4b", 0.0052, 0.2798, 0.151], ["O", "4b", 0.1614, 0.2519, 0.7937], ["O", "4b", 0.1711, 0.2807, 0.279], ["O", "4b", 0.3358, 0.2706, 0.4615], ["O", "4b", 0.3471, 0.2528, 0.9654]], "relaxed_in": "r²SCAN", "starting_structure": "a calculated one from the Materials Project"}, "values": {"host_band_gap_eV": 6.43, "stable_charges": null, "transition_levels": [{"charges": "+1/-1", "above_valence_band_eV": null, "below_conduction_band_eV": null}]}, "ground_state": {"method": "r²SCAN", "program": "our DFT code", "energy_above_hull_meV_per_atom": 21, "magnetic_order": "none"}, "notes_on_the_results": {"notes": ["VASP then ran HSE06 on two of the defect's structures and on the perfect cell, with the atoms held. Those are the states that were stable in r²SCAN or might become so, and the hybrid hasn't tested any other charge. The valence-band top is the perfect cell's highest level, moved by r²SCAN's step from its k-point to the true top, and the gap of 6.4 eV is HSE06's by our DFT code.", "As the Fermi level rises through the gap, the defect's charge seems to go from +1 to −1. (+1/−1) isn't settled: at a charge of 0, the search for a trapped electron found only one that has at most a quarter of its orbital on any one atom, and whose depth this method can't give. Whatever that state's energy, the charges +1 and −1 cross 4.78 eV above the valence-band top and 1.66 eV below the conduction-band bottom, so the donor level is at least that deep. The charge of −1 may not be stable at all, since the state at a charge of 0 may lie lower.", "Counting from the valence-band top, the study from r²SCAN's energies, in the same gap, has (+1/−1) unsettled at 4.77 eV.", "At a charge of +1, it has 1 O at 0.99 Å. At a charge of −1, it has 2 Al at 1.59 Å.", "HSE06 often makes so wide a gap too narrow, by a few tenths of an eV or, in the widest, by over 2 eV, so levels may lie further from one edge or both than is given, and one just inside the true gap may be missed."]}, "run_times": {"this_property": ["Our DFT code, r²SCAN single point (41 atoms, 24 k-points): 41 s on 4 vCPUs (Intel Xeon).", "Our DFT code, HSE06 single point (41 atoms, 16 k-points): 83 s on 16 vCPUs (AMD EPYC).", "Our DFT code, r²SCAN single point with band energies (41 atoms, 48 k-points, bands at 4 k-points): 14 s on 16 vCPUs (AMD EPYC).", "Our DFT code, r²SCAN DFPT Γ-point phonons, permittivity and Born charges with their ground state (41 atoms, 24 k-points, further k-points of its own for the field's response): 1.9 min on 16 vCPUs (AMD EPYC).", "pydefect, finite-size charge corrections, 16 runs: 2 to 3 s each on 4 vCPUs (AMD EPYC), summing to 33 s.", "Its runs, timed or not, include those on the perfect crystal, and the semilocal search for the defect's structures."]}}